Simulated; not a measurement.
{"formula": "Y2FeRu5B2", "space_group": "P4/mbm", "property": "Bader charges", "method": {"name": "r²SCAN, with Bader's analysis of the density", "program": "our DFT code", "known_error": "In our tests on over 100 crystals, our DFT code's and VASP's mean charges of an element differed by 0.01 e in the median, and by about 0.3 e at most, in perchlorates, where our DFT code's match a calculation with all the electrons."}, "notes": ["Sites are numbered by element in the order of the structure's list, and are given only where an element's atoms differ by 0.05 e or more.", "A Bader charge is not an oxidation state: in a salt it's usually smaller, and in an alloy it also counts how the atoms share the space.", "Our own script averages the atoms' charges, and gives any maximum of the density on a bond between two like atoms of a non-metal or metalloid to those atoms.", "Electrons between the atoms, as in an electride, count as an atom's unless the density has a maximum there.", "The remaining notes are on the crystal's structure and ground state.", "r²SCAN puts the magnetic metals Cr, Fe and Co too low in energy beside many of their compounds, so one that has been made can seem unstable, most of all where that element is among its competing phases.", "r²SCAN can give a metal moments that are too large, or that the real one lacks, and can choose the wrong order."], "caution": "The crystal's structure or ground state is in some doubt; see the notes after the results.", "structure": {"cell": {"a": 9.476, "c": 3.087}, "sites": [["Y", "4g", 0.1756, 0.6756, 0], ["Fe", "2a", 0, 0, 0], ["Ru", "2c", 0, 0.5, 0.5], ["Ru", "8j", 0.0692, 0.2152, 0.5], ["B", "4g", 0.3768, 0.8768, 0]], "relaxed_in": "r²SCAN", "starting_structure": "a calculated one from the Alexandria database"}, "values": {"mean_charges_e": {"Y": 1.6, "Fe": 0.33, "Ru": -0.54, "B": -0.41}, "charges_of_unlike_sites_e": {"Ru1": -0.41, "Ru2": -0.58}, "mean_basin_volumes_Å3": {"Y": 12.6, "Fe": 12.1, "Ru": 17.0, "B": 8.2}}, "ground_state": {"method": "r²SCAN", "program": "our DFT code", "energy_above_hull_meV_per_atom": 33, "magnetic_order": "antiferromagnetic"}, "notes_on_the_results": {"notes": ["The remaining notes are on the crystal's structure and ground state.", "A non-collinear magnetic order, of which none was calculated, is likely to be lower."]}, "run_times": {"this_property": ["Our DFT code, r²SCAN single point with Bader charges (20 atoms, 324 k-points, spin-polarised): 99 s on 16 vCPUs (Intel Xeon)."]}}